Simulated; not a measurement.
{"formula": "Na2Cu4S3", "space_group": "C2/m", "property": "point defect", "of": {"defect": "Mg on Na's site", "site": ["Na", "4i", 0.1688, 0, 0.3423]}, "method": {"name": "HSE06 supercell at one k-point, with the atoms held where r²SCAN left them after a search in PBEsol, and corrected for its size", "program": "VASP 6.6.1, with our DFT code for the band gap and the permittivities, and pydefect 0.10.1 for the correction"}, "notes": ["Only the nearest neighbours are listed, so longer bonds may be left out.", "The remaining notes are on the crystal's structure and ground state.", "r²SCAN puts Cu's and Ag's filled d levels too high, so such a compound's gap is typically 0.6 to 1.1 eV too narrow, and can close."], "caution": "Some of these results are doubtful; see the notes after them.", "values": {"host_band_gap_eV": 0.78, "stable_charges": [1, 0], "further_charges_may_be_stable": true, "transition_levels": [{"charges": "+1/0", "above_valence_band_eV": null, "below_conduction_band_eV": null}]}, "structure": {"cell": {"a": 15.959, "b": 3.798, "c": 10.198, "beta": 107.92}, "sites": [["Na", "4i", 0.1688, 0, 0.3423], ["Na", "4i", 0.3122, 0, 0.1573], ["Cu", "4i", 0.0896, 0, 0.0079], ["Cu", "4i", 0.0863, 0, 0.5869], ["Cu", "4i", 0.475, 0, 0.8676], ["Cu", "4i", 0.4843, 0, 0.6178], ["S", "4i", 0.0282, 0, 0.7722], ["S", "4i", 0.3355, 0, 0.8859], ["S", "4i", 0.3509, 0, 0.4554]], "relaxed_in": "r²SCAN", "starting_structure": "a measured one from the Crystallography Open Database"}, "ground_state": {"method": "r²SCAN", "program": "our DFT code", "energy_above_hull_meV_per_atom": 19, "magnetic_order": "none"}, "notes_on_the_results": {"notes": ["Charges from +1 to −1 were calculated, in a supercell of 54 atoms whose images lie 9.8 Å apart. There, at one mean-value k-point, away from Γ, VASP relaxed eleven defect structures with PBEsol, and then, with r²SCAN, the best at each charge that the defect held. A relaxation stops, often at its first step in the second functional, once it is predicted to gain under 4 meV more in the first or 8 meV in the second, and that gain is counted. One that runs out of steps may have up to 50 meV left. The size correction (after Kumagai and Oba) uses a static permittivity of 10.3 to 16.0 by axis, from our DFT code's perturbation theory with r²SCAN. That functional gives this crystal a direct gap of only 0.13 eV, so the permittivity is a rough one, from a coarse k-mesh that avoids the points of high symmetry. Of two sites it is on the one that is lowest at a charge of +1, by 0.34 eV in PBEsol. Its other charges were started only there, and on another site its levels may differ.", "VASP then ran HSE06 on two of the defect's structures and on the perfect cell, with the atoms held. Those are the states that were stable in r²SCAN or might become so, and the hybrid hasn't tested any other charge. The valence-band top is the perfect cell's highest level, moved by r²SCAN's step from its k-point to the true top, and the gap of 0.8 eV is HSE06's by our DFT code.", "As the Fermi level rises through the gap, the defect's charge goes from +1 to 0. (+1/0) isn't settled: at a charge of 0, not every starting structure settled in the search for a distortion that traps its electron. It isn't known whether the defect can turn negative.", "Counting from the valence-band top, the study from r²SCAN's energies, in the same gap, has (+1/−1) unsettled at 0.71 eV.", "At a charge of +1, it has 6 S at 2.64 to 2.95 Å, 6 Cu at 3.10 to 3.31 Å and 1 Na at 3.51 Å, where Na had 6 S at 2.78 to 3.00 Å, 6 Cu at 3.16 to 3.25 Å and 1 Na at 3.38 Å."], "on_the_method": {"known_error": "Twenty donors' levels were 0.13 eV from measured ones on average, but the eight deeper than 0.1 eV were 0.3 off and the worst 1.2."}}, "run_times": {"this_property": ["Our DFT code, r²SCAN single point (18 atoms, 36 k-points): 15 s on 4 vCPUs (AMD EPYC).", "Our DFT code, HSE06 single point, 2 runs (18 atoms, 60 k-points): 3.0 to 3.8 min each on 16 vCPUs (AMD EPYC).", "Our DFT code, HSE06 single point with band energies (18 atoms, 60 k-points, bands at 5 k-points): 6.9 min on 16 vCPUs (AMD EPYC).", "Our DFT code, r²SCAN single point with band energies (18 atoms, 60 k-points, bands at 4 k-points): 18 s on 4 vCPUs (AMD EPYC).", "Our DFT code, r²SCAN DFPT permittivity and Born charges with their ground state (18 atoms, 36 k-points): 5.8 min on 16 vCPUs (AMD EPYC).", "Our DFT code, r²SCAN DFPT Γ-point phonons with their ground state (18 atoms, 36 k-points): 30 min on 16 vCPUs (AMD EPYC).", "pydefect, finite-size charge corrections, 13 runs: 2 to 3 s each on 4 vCPUs (AMD EPYC), summing to 33 s.", "Its runs, timed or not, include those on the perfect crystal, and the semilocal search for the defect's structures."]}}